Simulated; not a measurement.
{"formula": "La3MoN5", "space_group": "I4/mcm", "property": "surface energy and band edges", "of": {"face": "(1 0 1)", "termination": "half a plane of N, with La at 1.07 Å beneath it as cut"}, "method": {"name": "r²SCAN on a slab, with HSE06 for the band edges that are marked so", "program": "dft", "known_error": "In our tests on ten faces, ionisation energies were on average 0.4 eV off in HSE06 and 0.8 in r²SCAN, and up to 1.1 and 1.7 too low (MgO), and seven faces' affinities 0.3 and 0.4 eV off on average, and up to 0.9 and 1.2; the surface energy is untested."}, "notes": ["The cut leaves half of one plane on each side, and a face that ends in a whole plane can have very different values.", "The cut breaks 25.4 La–N (2.48 to 2.93 Å) and 2.1 Mo–N (1.85 Å) bonds per nm², for the two new faces together.", "The slab is bare and stoichiometric. A learned potential (PET-OMat) chose its cut and starting positions, from which r²SCAN relaxed it, with its middle held. A reconstruction may have been missed."], "caution": "Some of these results are doubtful; see the notes after them.", "values": {"surface_energy_J_per_m2": 0.89, "ionisation_energy_eV": 3.85, "electron_affinity_eV": 2.86, "ionisation_energy_hse06_eV": 4.23, "electron_affinity_hse06_eV": 2.72, "gap_at_face_eV": 1.0, "tensile_surface_stress_averaged_over_directions_N_per_m": 0.2, "outer_atoms_move_out_from_slab_middle_A": {"N": {"least": -0.57, "greatest": -0.46}}}, "structure": {"cell": {"a": 6.937, "c": 11.738}, "sites": [["La", "4a", 0, 0, 0.25], ["La", "8h", 0.1783, 0.6783, 0], ["Mo", "4b", 0, 0.5, 0.25], ["N", "4c", 0, 0, 0], ["N", "16l", 0.149, 0.649, 0.3462]], "relaxed_in": "r²SCAN", "starting_structure": "a calculated one from the Open Quantum Materials Database", "slab": {"atoms": 108, "thickness_A": 17.9, "surface_cell": {"a": 7.65, "b": 12.44, "gamma": 96.3}}}, "ground_state": {"method": "r²SCAN", "program": "dft", "energy_above_hull_meV_per_atom": 12, "magnetic_order": "none"}, "notes_on_the_results": {"notes": ["Relaxing forms new Mo–N bonds of 1.84 Å in place of severed ones.", "It moves N atoms by up to 1.6 Å, so the values are of a face that has rearranged, and may no longer end as it was cut.", "Relaxed in a learned potential, the crystal itself gains a little by distorting, which may have lowered this surface energy by up to 0.04 J/m².", "The surface stress isn't converged with thickness: a thinner slab gives 0.5 N/m.", "The remaining notes are on the crystal's structure and ground state.", "At its size, the gap in r²SCAN is typically 20 to 40% too narrow, by our tests, and can be under half the real one."]}, "run_times": {"this_property": ["The learned potential PET-OMat, first guess at the structure, which DFT may not use (18 atoms): 9 s on 4 vCPUs (AMD EPYC).", "The learned potential PET-OMat, screening and relaxations of candidate slabs, 3 runs (at most 128 atoms): from 3.2 min (1 face) to 13 min (12 faces) on 16 vCPUs (AMD EPYC), summing to 21 min.", "r²SCAN relaxation in a fixed cell, 6 runs (cell with vacuum): from 29 s (54 atoms, 8 k-points, 5 steps) to 2.2 min (108 atoms, 6 k-points, 8 steps) on 16 vCPUs (AMD EPYC), summing to 7.5 min.", "r²SCAN single point, 10 runs: from 14 s (54 atoms, 6 k-points, cell with vacuum) to 1.9 min (108 atoms, 12 k-points, cell with vacuum) on 16 vCPUs (AMD EPYC), summing to 7.0 min.", "r²SCAN single point, 2 runs (18 atoms): 31 s (108 k-points) and 32 s (150 k-points) on 4 vCPUs (AMD EPYC).", "r²SCAN single point with band energies, 3 runs (cell with vacuum): from 77 s (90 atoms, 15 k-points, bands at 14 k-points) to 2.8 min (108 atoms, 12 k-points, bands at 17 k-points) on 16 vCPUs (AMD EPYC), summing to 6.2 min.", "r²SCAN single point with band energies (18 atoms, 75 k-points, bands at 1 k-point): 13 s on 4 vCPUs (AMD EPYC).", "HSE06 single point with band energies (18 atoms, 75 k-points, bands at 5 k-points): 36 s on 16 vCPUs (AMD EPYC).", "HSE06 single point, 3 runs (6 k-points, cell with vacuum): from 2.0 min (54 atoms) to 4.8 min (72 atoms) on 16 vCPUs (AMD EPYC), summing to 9.3 min.", "Together these used 14 vCPU-hours.", "These runs were for 3 cuts of its faces together."]}}